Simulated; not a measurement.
{"formula": "ZnSn0.125Ge0.875As2", "space_group": "I-42d", "property": "random alloy", "of": {"alloy": "ZnSn1-xGexAs2", "x": 0.875}, "method": {"name": "r²SCAN+rVV10 on a special quasirandom cell of 96 atoms, at 0 K and without the entropy of mixing; the gap is HSE06's without spin–orbit coupling, self-consistent on one k-point, plus what a dense mesh adds in the end members, and with degenerate band edges averaged", "program": "The DFT code, and icet 4.0 for the arrangement", "known_error": "In our tests on 14 alloys of tetrahedral semiconductors, the gap (with spin–orbit coupling, where that was calculated) was on average 0.2 eV narrower than the measured one (mostly at low temperature); and six alloys' interaction parameters lay on average 0.03 eV from those fitted to phase diagrams, usually above."}, "notes": ["The gap with spin–orbit coupling is HSE06's, less the 0.08 eV that the coupling takes from the end members' gaps in r²SCAN+rVV10, in proportion.", "In our tests two codes' mixing energies differed by up to 1.3 meV per atom, which here would be 0.05 eV in the interaction parameter.", "The cell holds only 3 Sn atoms, so it is a rough stand-in for a random alloy, above all for the bowing.", "The distances are means over each shared site's 4 nearest atoms.", "The formation energy is relative to hcp Zn, diamond Ge, grey Sn and grey As.", "Coordinates of k are in the reciprocal axes of the conventional cell."], "values": {"band_gap_eV": 1.03, "band_gap_with_spin_orbit_eV": 0.95, "gap_type": "direct", "valence_top_at": "Γ", "conduction_bottom_at": "Γ", "gaps_to_the_conduction_edge_at_other_points_eV": {"zone-boundary point k = (0.5, 0.5, 0)": 1.32}, "bowing_at_this_x_eV": 0.45, "end_members_gaps_in_this_structure_eV": {"ZnSnAs2": 0.76, "ZnGeAs2": 1.12}, "mixing_energy_meV_per_atom": 3.6, "interaction_parameter_eV_per_shared_site": 0.133, "formation_energy_eV_per_atom": -0.216, "density_g_per_cm3": 5.39, "volume_Å3_per_atom": 22.6, "volume_above_vegards_law_percent": 0.1, "mean_nearest_neighbour_distances_Å": {"Sn–As": 2.58, "Ge–As": 2.44}}, "structure": {"cell": {"a": 5.674, "c": 11.233}, "sites": [["Zn", "4a", 0, 0, 0], [{"Sn": 0.125, "Ge": 0.875}, "4b", 0, 0, 0.5], ["As", "8d", 0.2475, 0.25, 0.125]], "relaxed_in": "r²SCAN+rVV10", "starting_structure": "one between the relaxed ZnSnAs2 and ZnGeAs2, both begun in the structure of ZnSnAs2, which is a measured one from the Crystallography Open Database"}, "ground_state": {"method": "r²SCAN+rVV10", "program": "dft", "energy_above_hull_meV_per_atom": 4}, "notes_on_the_results": {"notes": ["The structure is the supercell's average, in ZnSnAs2's symmetry, and the atoms lie up to 0.19 Å from its sites. A learned potential took the relaxation's first steps, and DFT finished it."]}, "run_times": {"this_property": ["r²SCAN+rVV10 single point, 6 runs (8 atoms): from 6 s (75 k-points) to 12 s (75 k-points, spin-polarised) on 4 vCPUs (AMD EPYC), summing to 54 s.", "r²SCAN+rVV10 relaxation (8 atoms, 5×5×5 k-mesh, 5 steps): 11 s on 4 vCPUs (AMD EPYC).", "r²SCAN+rVV10 single point with band energies, 2 runs (8 atoms, 147 k-points): 7 s (bands at 3 k-points) and 15 s (bands at 70 k-points) on 4 vCPUs (AMD EPYC).", "r²SCAN+rVV10+SOC single point with band energies, 2 runs (8 atoms, 75 k-points): 11 s (bands at 8 k-points) and 13 s (with a search for the band edges over many further k-points) on 16 vCPUs (AMD EPYC).", "The learned potential PET-MAD, first guess at the structure, which DFT may not use (8 atoms): 8 s on 4 vCPUs (AMD EPYC).", "r²SCAN+rVV10 single point, 5 runs (8 atoms): from 12 s (75 k-points, spin-polarised) to 14 s (96 k-points) on 4 vCPUs (AMD EPYC), summing to 64 s.", "r²SCAN+rVV10 relaxation (8 atoms, 5×5×5 k-mesh, 5 steps): 15 s on 4 vCPUs (AMD EPYC).", "r²SCAN+rVV10 relaxation (96 atoms, 2×2×2 k-mesh, 5 steps): 2.2 min on 16 vCPUs (AMD EPYC).", "r²SCAN+rVV10 single point with band energies, 4 runs (8 atoms): from 8 s (12 k-points, bands at 4 k-points) to 12 s (147 k-points, bands at 70 k-points) on 4 vCPUs (AMD EPYC), summing to 38 s.", "r²SCAN+rVV10 single point with band energies (96 atoms, 1 k-point, bands at 3 k-points): 34 s on 16 vCPUs (AMD EPYC).", "The learned potential PET-MAD, relaxations of the shaken end members, with the choice of their supercell (96 atoms): 27 s on 4 vCPUs (Intel Xeon).", "HSE06 single point with band energies, 4 runs (8 atoms, bands at 4 k-points): from 18 s (12 k-points) to 25 s (75 k-points) on 16 vCPUs (AMD EPYC), summing to 87 s.", "icet and the learned potential PET-MAD, search for a special quasirandom structure, and its relaxation to start DFT from (96 atoms): 72 s on 4 vCPUs (AMD EPYC).", "r²SCAN+rVV10+SOC single point with band energies, 2 runs (8 atoms, 12 k-points, bands at 4 k-points): 19 to 20 s each on 4 vCPUs (AMD EPYC).", "HSE06 single point with unfolded bands (96 atoms, 1 k-point, bands at 2 k-points): 25 min on 32 vCPUs (AMD EPYC).", "Together these used 15 vCPU-hours.", "Of these, the runs added for a random alloy's supercell (methods run: r²SCAN+rVV10, a learned potential, HSE06, r²SCAN+rVV10+SOC) used 15 vCPU-hours.", "A calculation may also rest on runs that weren't added for it.", "Its runs, timed or not, include those on its pure end members."]}}